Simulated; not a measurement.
{"formula": "K3AuH2", "space_group": "P2_1/m", "property": "effective masses", "method": {"name": "r²SCAN+rVV10 without spin–orbit coupling or phonons, as the bare bands' conductivity masses, averaged over each edge's carriers at 300 K", "program": "The DFT code and BoltzTraP2 26.3.1", "known_error": "In our tests against HSE06 with spin–orbit coupling, r²SCAN's mean masses were 8% off for the electrons of 12 semiconductors and 13% off for the holes of nine, which were mostly too light."}, "notes": ["A carrier's mass is the harmonic mean over directions.", "The distance to the next band is the least at one k-point, among the states within 0.1 eV of the edge.", "Spin–orbit coupling on its heavy atoms can change the masses markedly.", "Coordinates of k are in the reciprocal axes of the conventional cell.", "The remaining notes are on the crystal's structure and ground state.", "The gap in r²SCAN+rVV10 is typically 20 to 30% too narrow, by our tests."], "values": {"electron_mass_mₑ": 0.68, "electron_masses_by_direction_mₑ": {"along b": 0.62, "at 26° from [101]": 0.64, "at 4° from [10−1]": 0.82}, "electron_density_of_states_mass_mₑ": 1.0, "effective_density_of_conduction_states_at_300_K_per_cm3": 2.6e+19, "conduction_bottom_at": "near k = (0.07, 0, 0.4)", "distance_to_the_next_conduction_band_eV": 0.0, "hole_mass_mₑ": 1.4, "hole_masses_by_direction_mₑ": {"along b": 0.51, "at 7° from the normal to the bc plane": 11, "at 7° from c": 20}, "hole_density_of_states_mass_mₑ": 5.9, "effective_density_of_valence_states_at_300_K_per_cm3": 3.6e+20, "valence_top_at": "near k = (0.48, 0.45, 0.06)", "distance_to_the_next_valence_band_eV": 0.0}, "structure": {"cell": {"a": 7.395, "b": 4.04, "c": 10.859, "beta": 102.85}, "sites": [["K", "2e", 0.1205, 0.25, 0.1541], ["K", "2e", 0.1896, 0.25, 0.4821], ["K", "2e", 0.3492, 0.25, 0.8549], ["Au", "2e", 0.5265, 0.25, 0.3453], ["H", "2e", 0.7593, 0.25, -0.0025], ["H", "2e", 0.9912, 0.25, 0.68]], "relaxed_in": "r²SCAN+rVV10", "starting_structure": "a calculated one from the Alexandria database"}, "ground_state": {"method": "r²SCAN+rVV10", "program": "dft", "energy_above_hull_meV_per_atom": 87, "magnetic_order": "none"}, "run_times": {"this_property": ["r²SCAN+rVV10 single point with band energies, 6 runs (12 atoms, 30 k-points): from 8 s to 17 s (both of those: bands at 253 k-points) on 16 vCPUs, summing to 69 s.", "r²SCAN+rVV10 single point with band energies (12 atoms, 30 k-points, bands at 2 k-points): 5 s on 4 vCPUs (AMD EPYC).", "BoltzTraP2, band interpolation and Boltzmann transport (12 atoms, 8 bands, 789 irreducible k-points): 31 s on 4 vCPUs (AMD EPYC).", "Together these used 21 vCPU-minutes."]}}